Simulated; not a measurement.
{"material": "Ag₃Sn on Si(001)", "family": "metallic compounds on silicon and germanium", "design": {"semiconductor": "Si", "face": "(001)", "contact": "Ag3Sn"}, "name": "Ag₃Sn on Si(001)", "semiconductor": "Si", "semiconductor_face": "(001)", "contact": "Ag3Sn", "contact_structure": "relaxed from COD 9011118", "contact_space_group": "Pmmn", "spin": "none, so any magnetic order is left out", "terminating_element": null, "segregated_element": null, "method": "Periodic cells of alternating semiconductor and contact, each with two interfaces and its own orientation of the contact, which takes the strain. The learned potential PET-MAD chose each cell's endings and arrangement. Our DFT code then relaxed all but the semiconductor's middle in r²SCAN (PAW, 480 eV). A barrier joins r²SCAN's Fermi level to the bulk's HSE06 band edges through the electrostatic potential in that middle, with spin–orbit coupling in the valence edge. It and the interface energy are means of the cell's two interfaces. The interface energy is against the bulk semiconductor and the strained contact, whose strain energy is the learned potential's, at the chemical potentials given, which are in the middle of any range that is left free, and against the pure element for any added atoms. That with no reservoir has each cell at the potentials that favour it least, of those that the two crystals allow. A relaxation has settled once its forces are under 0.12 eV/Å and the next step promises under 0.03 eV, or once they are under 0.35 eV/Å and two steps have gained under 0.03 eV.", "check_against_measurements": {"summary": "This method failed its comparison with measurements on such contacts. Against published barriers of 12 compound contacts on Si and Ge, half of them sputtered nitrides and most with one reading, it was 0.30 eV off (root mean square). The difference between two contacts was 0.36 eV off, which is worse than the 0.26 eV of predicting none, and had the right sign in only 7 of 18 pairs that differ by 0.2 eV or more. Three of the nitrides, including the worst miss, had an amorphous layer at the interface, which the calculation lacks, but it fails without them too. SiGe and interface energies are unchecked. So these values are this method's, and aren't known to be a real contact's.", "properties": {}}, "notes": ["every interface is clean and at 0 K; the search lets the outer 3 to 4 Å of each crystal mix, which for a reactive metal can take up most or all of the contact, as that may be only 11 Å thick", "the search is short and can miss the lowest arrangement, and the barriers have no image lowering or band bending", "the k-mesh is shifted to leave out the zone's centre, so states at a band's very edge aren't sampled; a negative barrier means that the Fermi level lies in the band, and its size is rough", "VASP supplied the band edges' small steps from the k-mesh to the true extrema, and the spin–orbit shift"], "electron_barrier_eV": 0.59, "hole_barrier_eV": 0.53, "hse06_band_gap_eV": 1.12, "interface_energy_J_per_m2": 0.92, "interface_energy_with_no_reservoir_J_per_m2": 0.93, "values_are": "means over the cells", "cells_without_a_result": 0, "barrier_standard_error_eV": 0.07, "barrier_standard_error_is": "from the 0.14 eV by which such a contact's cells usually scatter", "chemical_potentials_against_the_elements_eV": {"Si": 0.0, "Ag": -0.01, "Sn": -0.03}, "cells": [{"contact_face": "(110)", "contact_strains_percent": [-0.1, -1.6], "area_angstrom2": 118.4, "formula": "Ag52Si128Sn24", "electron_barrier_eV": 0.48, "hole_barrier_eV": 0.63, "interface_energy_J_per_m2": 0.87, "k_mesh": [4, 2, 1], "largest_force_eV_per_angstrom": 0.036, "relaxation_settled": true, "thickest_mixed_layer_angstrom": 0.0, "contact_atoms": 76, "contact_atoms_over_3.6_angstrom_from_the_semiconductors": 54, "structure_from_the_learned_potential": {"lattice_angstrom": [[7.693, 0.0, 0.0], [0.0, 15.386, 0.0], [-1.751, 1.059, 34.946]], "species": ["Ag", "Ag", "Ag", "Ag", "Ag", "Ag", "Ag", "Ag", "Ag", "Ag", "Ag", "Ag", "Ag", "Ag", "Ag", "Ag", "Ag", "Sn", "Sn", "Sn", "Sn", "Sn", "Sn", "Si", "Si", "Si", "Si", "Si", "Si", "Si", "Si", "Si", "Si", "Si", "Si", "Si", "Si", "Si", "Si", "Si", "Si", "Si", "Si", "Si", "Si", "Si", "Si", "Si", "Si", "Si", "Si", "Si", "Si", "Si", "Si", "Si", "Si", "Si", "Si", "Si", "Si", "Si", "Si", "Si", "Si", "Si", "Si", "Si", "Si", "Si", "Si", "Si", "Si", "Si", "Si", "Si", "Si", "Si", "Si", "Si", "Si", "Si", "Si", "Si", "Si", "Si", "Si", "Si", "Si", "Si", "Si", "Si", "Si", "Si", "Si", "Si", "Si", "Si", "Si", "Si", "Si", "Si", "Si", "Si", "Si", "Si", "Si", "Si", "Si", "Si", "Si", "Si", "Si", "Si", "Si", "Si", "Si", "Si", "Si", "Si", "Si", "Si", "Si", "Si", "Si", "Si", "Si", "Si", "Si", "Si", "Si", "Si", "Si", "Si", "Si", "Si", "Si", "Si", "Si", "Si", "Si", "Si", "Si", "Si", "Si", "Si", "Si", "Si", "Si", "Si", "Si", "Sn", "Sn", "Sn", "Sn", "Sn", "Sn", "Ag", "Ag", "Ag", "Ag", "Ag", "Ag", "Ag", "Ag", "Ag", "Ag", "Ag", "Ag", "Ag", "Ag", "Ag", "Ag", "Ag", "Sn", "Sn", "Sn", "Sn", "Sn", "Sn", "Ag", "Ag", "Ag", "Ag", "Ag", "Ag", "Ag", "Ag", "Ag", "Ag", "Ag", "Ag", "Ag", "Ag", "Ag", "Ag", "Ag", "Ag", "Sn", "Sn", "Sn", "Sn", "Sn", "Sn"], "cartesian_positions_angstrom": [[7.086, 5.079, -14.748], [3.018, 3.485, -14.593], [7.07, 10.205, -14.666], [3.24, 13.758, -14.624], [3.206, 8.531, -14.672], [6.898, -0.035, -14.542], [1.968, 11.049, -13.78], [1.97, 6.012, -13.731], [5.879, 7.58, -13.715], [5.767, 2.643, -13.587], [5.755, 12.838, -13.614], [1.924, 0.906, -13.558], [4.91, 10.084, -12.87], [1.13, 13.698, -12.811], [0.783, 3.557, -12.486], [4.544, 0.033, -12.437], [5.956, 5.111, -12.185], [7.495, 11.35, -11.899], [3.571, 7.605, -11.894], [3.606, 3.406, -11.844], [0.263, 7.264, -11.829], [3.556, 12.251, -11.796], [7.301, 0.508, -11.776], [3.832, 9.791, -10.336], [7.688, 13.615, -10.308], [3.879, 5.558, -10.247], [0.006, 9.407, -10.21], [3.871, 1.398, -10.12], [0.024, 5.106, -10.12], [0.061, 2.531, -10.085], [3.856, 14.207, -10.069], [5.736, 9.59, -8.922], [1.943, 9.648, -8.906], [5.794, 13.55, -8.88], [1.958, 5.677, -8.865], [1.889, 13.59, -8.87], [5.796, 1.953, -8.833], [5.78, 5.668, -8.844], [1.952, 1.911, -8.805], [5.76, 11.554, -7.561], [1.93, 7.682, -7.552], [1.929, 11.59, -7.548], [5.765, 7.666, -7.536], [5.836, 0.032, -7.458], [1.986, 3.825, -7.433], [5.724, 3.822, -7.417], [1.865, 0.03, -7.416], [3.848, 11.546, -6.157], [3.857, 0.008, -6.136], [3.85, 3.845, -6.054], [3.844, 7.678, -6.151], [-0.004, 11.552, -6.165], [-0.007, 0.005, -6.054], [0.01, 3.836, -6.125], [0.004, 7.692, -6.158], [3.846, 13.462, -4.76], [3.846, 1.923, -4.76], [3.846, 5.77, -4.76], [3.846, 9.616, -4.76], [0.0, 13.462, -4.76], [0.0, 1.923, -4.76], [0.0, 5.77, -4.76], [0.0, 9.616, -4.76], [5.77, 9.616, -3.4], [5.77, 13.462, -3.4], [5.77, 1.923, -3.4], [5.77, 5.77, -3.4], [1.923, 9.616, -3.4], [1.923, 13.462, -3.4], [1.923, 1.923, -3.4], [1.923, 5.77, -3.4], [5.77, 11.539, -2.04], [5.77, 15.386, -2.04], [5.77, 3.846, -2.04], [5.77, 7.693, -2.04], [1.923, 11.539, -2.04], [1.923, 15.386, -2.04], [1.923, 3.846, -2.04], [1.923, 7.693, -2.04], [0.0, 7.693, -0.68], [0.0, 11.539, -0.68], [0.0, 0.0, -0.68], [0.0, 3.846, -0.68], [3.846, 7.693, -0.68], [3.846, 11.539, -0.68], [3.846, 0.0, -0.68], [3.846, 3.846, -0.68], [0.0, 9.616, 0.68], [0.0, 13.462, 0.68], [0.0, 1.923, 0.68], [0.0, 5.77, 0.68], [3.846, 9.616, 0.68], [3.846, 13.462, 0.68], [3.846, 1.923, 0.68], [3.846, 5.77, 0.68], [1.923, 5.77, 2.04], [1.923, 9.616, 2.04], [1.923, 13.462, 2.04], [1.923, 1.923, 2.04], [5.77, 5.77, 2.04], [5.77, 9.616, 2.04], [5.77, 13.462, 2.04], [5.77, 1.923, 2.04], [1.923, 7.693, 3.4], [1.923, 11.539, 3.4], [1.923, 15.386, 3.4], [1.923, 3.846, 3.4], [5.77, 7.693, 3.4], [5.77, 11.539, 3.4], [5.77, 15.386, 3.4], [5.77, 3.846, 3.4], [3.846, 3.846, 4.76], [3.846, 7.693, 4.76], [3.846, 11.539, 4.76], [3.846, 0.0, 4.76], [0.0, 3.846, 4.76], [0.0, 7.693, 4.76], [0.0, 11.539, 4.76], [0.0, 0.0, 4.76], [3.843, 5.771, 6.052], [3.837, 9.608, 6.135], [3.845, 13.455, 6.157], [3.847, 1.939, 6.152], [7.683, 5.779, 6.124], [7.701, 9.611, 6.052], [7.697, 13.45, 6.166], [-0.003, 1.924, 6.159], [5.83, 9.589, 7.414], [1.97, 5.794, 7.417], [5.706, 5.794, 7.431], [1.858, 9.583, 7.456], [1.928, 1.952, 7.539], [5.764, 13.414, 7.548], [5.762, 1.937, 7.552], [1.933, 13.449, 7.562], [5.743, 7.707, 8.801], [1.899, 7.662, 8.832], [1.913, 3.951, 8.846], [1.902, 11.45, 8.879], [5.736, 3.942, 8.863], [5.807, 11.412, 8.871], [5.752, 15.357, 8.904], [1.959, 0.026, 8.924], [3.839, 10.788, 10.062], [7.633, 7.085, 10.076], [3.823, 8.214, 10.114], [7.666, 4.509, 10.124], [7.687, 0.205, 10.21], [3.817, 4.056, 10.247], [0.01, 11.382, 10.305], [3.864, 15.203, 10.334], [4.146, 12.746, 11.789], [0.393, 9.104, 11.77], [7.437, 2.348, 11.828], [4.104, 6.212, 11.84], [4.126, 2.0, 11.887], [0.203, 13.645, 11.892], [1.758, 4.494, 12.175], [3.151, 9.578, 12.434], [6.927, 6.045, 12.477], [6.567, 11.296, 12.807], [2.782, 14.905, 12.869], [1.949, 12.16, 13.606], [1.939, 6.97, 13.577], [5.777, 8.699, 13.549], [1.817, 2.025, 13.711], [5.728, 3.604, 13.726], [5.729, 13.946, 13.778], [0.806, 9.648, 14.533], [4.488, 1.081, 14.663], [0.624, 14.788, 14.667], [4.457, 11.24, 14.622], [4.68, 6.13, 14.592], [0.621, 4.532, 14.739], [7.211, 1.877, 15.574], [7.303, 7.058, 15.496], [7.266, 12.119, 15.601], [3.367, 13.926, 15.64], [3.343, 3.712, 15.53], [3.45, 8.711, 15.424], [6.027, 14.771, 16.54], [6.035, 4.465, 16.576], [6.099, 9.587, 16.494], [2.181, 1.1, 16.595], [2.256, 6.216, 16.54], [2.233, 11.283, 16.49], [4.835, 1.905, 17.516], [4.931, 7.019, 17.41], [4.921, 12.12, 17.442], [1.026, 13.937, 17.5], [1.02, 3.652, 17.527], [1.114, 8.769, 17.419], [3.715, 14.775, 18.454], [3.695, 4.458, 18.398], [3.767, 9.571, 18.346], [7.544, 1.081, 18.441], [7.61, 6.206, 18.359], [7.609, 11.288, 18.401], [2.504, 1.962, 19.516], [2.61, 6.957, 19.41], [2.583, 12.13, 19.305], [6.38, 13.936, 19.341], [6.344, 3.61, 19.441], [6.433, 8.794, 19.362]]}, "structure_relaxed_in_r2scan": {"lattice_angstrom": [[7.693, 0.0, 0.0], [0.0, 15.386, 0.0], [-1.788, 1.108, 35.005]], "species": ["Ag", "Ag", "Ag", "Ag", "Ag", "Ag", "Ag", "Ag", "Ag", "Ag", "Ag", "Ag", "Ag", "Ag", "Ag", "Ag", "Ag", "Sn", "Sn", "Sn", "Sn", "Sn", "Sn", "Si", "Si", "Si", "Si", "Si", "Si", "Si", "Si", "Si", "Si", "Si", "Si", "Si", "Si", "Si", "Si", "Si", "Si", "Si", "Si", "Si", "Si", "Si", "Si", "Si", "Si", "Si", "Si", "Si", "Si", "Si", "Si", "Si", "Si", "Si", "Si", "Si", "Si", "Si", "Si", "Si", "Si", "Si", "Si", "Si", "Si", "Si", "Si", "Si", "Si", "Si", "Si", "Si", "Si", "Si", "Si", "Si", "Si", "Si", "Si", "Si", "Si", "Si", "Si", "Si", "Si", "Si", "Si", "Si", "Si", "Si", "Si", "Si", "Si", "Si", "Si", "Si", "Si", "Si", "Si", "Si", "Si", "Si", "Si", "Si", "Si", "Si", "Si", "Si", "Si", "Si", "Si", "Si", "Si", "Si", "Si", "Si", "Si", "Si", "Si", "Si", "Si", "Si", "Si", "Si", "Si", "Si", "Si", "Si", "Si", "Si", "Si", "Si", "Si", "Si", "Si", "Si", "Si", "Si", "Si", "Si", "Si", "Si", "Si", "Si", "Si", "Si", "Si", "Sn", "Sn", "Sn", "Sn", "Sn", "Sn", "Ag", "Ag", "Ag", "Ag", "Ag", "Ag", "Ag", "Ag", "Ag", "Ag", "Ag", "Ag", "Ag", "Ag", "Ag", "Ag", "Ag", "Sn", "Sn", "Sn", "Sn", "Sn", "Sn", "Ag", "Ag", "Ag", "Ag", "Ag", "Ag", "Ag", "Ag", "Ag", "Ag", "Ag", "Ag", "Ag", "Ag", "Ag", "Ag", "Ag", "Ag", "Sn", "Sn", "Sn", "Sn", "Sn", "Sn"], "cartesian_positions_angstrom": [[7.112, 5.061, -14.785], [3.036, 3.434, -14.617], [7.112, 10.174, -14.696], [3.238, 13.738, -14.642], [3.232, 8.516, -14.688], [6.915, -0.048, -14.579], [1.999, 11.056, -13.802], [1.991, 5.973, -13.763], [5.873, 7.57, -13.734], [5.789, 2.678, -13.676], [5.776, 12.817, -13.697], [1.935, 0.835, -13.629], [4.917, 10.102, -12.909], [1.116, 13.689, -12.804], [0.825, 3.493, -12.528], [4.582, 0.054, -12.472], [6.034, 5.062, -12.194], [7.484, 11.364, -11.898], [3.54, 7.623, -11.888], [3.643, 3.409, -11.873], [0.247, 7.29, -11.822], [3.592, 12.268, -11.814], [7.33, 0.538, -11.814], [3.812, 9.809, -10.32], [7.673, 13.638, -10.296], [3.871, 5.564, -10.248], [-0.004, 9.419, -10.185], [3.853, 1.372, -10.132], [0.021, 5.08, -10.115], [0.047, 2.544, -10.067], [3.838, 14.201, -10.046], [5.72, 9.595, -8.913], [1.933, 9.654, -8.894], [5.785, 13.55, -8.87], [1.955, 5.674, -8.864], [1.872, 13.587, -8.858], [5.776, 1.946, -8.84], [5.775, 5.675, -8.846], [1.946, 1.906, -8.807], [5.754, 11.554, -7.554], [1.925, 7.679, -7.554], [1.923, 11.592, -7.538], [5.76, 7.667, -7.533], [5.837, 0.033, -7.454], [1.991, 3.82, -7.435], [5.707, 3.821, -7.425], [1.854, 0.03, -7.41], [3.844, 11.547, -6.15], [3.854, 0.01, -6.138], [3.847, 3.845, -6.048], [3.839, 7.675, -6.15], [-0.009, 11.553, -6.161], [-0.011, 0.006, -6.048], [0.004, 3.834, -6.135], [0.002, 7.694, -6.156], [3.846, 13.462, -4.76], [3.846, 1.923, -4.76], [3.846, 5.77, -4.76], [3.846, 9.616, -4.76], [0.0, 13.462, -4.76], [0.0, 1.923, -4.76], [0.0, 5.77, -4.76], [0.0, 9.616, -4.76], [5.77, 9.616, -3.4], [5.77, 13.462, -3.4], [5.77, 1.923, -3.4], [5.77, 5.77, -3.4], [1.923, 9.616, -3.4], [1.923, 13.462, -3.4], [1.923, 1.923, -3.4], [1.923, 5.77, -3.4], [5.77, 11.539, -2.04], [5.77, 15.386, -2.04], [5.77, 3.846, -2.04], [5.77, 7.693, -2.04], [1.923, 11.539, -2.04], [1.923, 15.386, -2.04], [1.923, 3.846, -2.04], [1.923, 7.693, -2.04], [0.0, 7.693, -0.68], [0.0, 11.539, -0.68], [0.0, 0.0, -0.68], [0.0, 3.846, -0.68], [3.846, 7.693, -0.68], [3.846, 11.539, -0.68], [3.846, 0.0, -0.68], [3.846, 3.846, -0.68], [0.0, 9.616, 0.68], [0.0, 13.462, 0.68], [0.0, 1.923, 0.68], [0.0, 5.77, 0.68], [3.846, 9.616, 0.68], [3.846, 13.462, 0.68], [3.846, 1.923, 0.68], [3.846, 5.77, 0.68], [1.923, 5.77, 2.04], [1.923, 9.616, 2.04], [1.923, 13.462, 2.04], [1.923, 1.923, 2.04], [5.77, 5.77, 2.04], [5.77, 9.616, 2.04], [5.77, 13.462, 2.04], [5.77, 1.923, 2.04], [1.923, 7.693, 3.4], [1.923, 11.539, 3.4], [1.923, 15.386, 3.4], [1.923, 3.846, 3.4], [5.77, 7.693, 3.4], [5.77, 11.539, 3.4], [5.77, 15.386, 3.4], [5.77, 3.846, 3.4], [3.846, 3.846, 4.76], [3.846, 7.693, 4.76], [3.846, 11.539, 4.76], [3.846, 0.0, 4.76], [0.0, 3.846, 4.76], [0.0, 7.693, 4.76], [0.0, 11.539, 4.76], [0.0, 0.0, 4.76], [3.849, 5.771, 6.046], [3.842, 9.605, 6.136], [3.851, 13.454, 6.148], [3.856, 1.942, 6.148], [7.69, 5.782, 6.133], [7.707, 9.61, 6.046], [7.705, 13.448, 6.159], [0.0, 1.922, 6.154], [5.842, 9.587, 7.406], [1.988, 5.793, 7.42], [5.704, 5.796, 7.432], [1.859, 9.583, 7.45], [1.934, 1.95, 7.529], [5.772, 13.41, 7.533], [5.77, 1.937, 7.55], [1.942, 13.448, 7.551], [5.751, 7.711, 8.802], [1.922, 7.668, 8.832], [1.921, 3.941, 8.842], [1.914, 11.452, 8.864], [5.742, 3.941, 8.859], [5.827, 11.415, 8.852], [5.765, 15.348, 8.887], [1.978, 0.022, 8.908], [3.861, 10.798, 10.038], [7.651, 7.072, 10.057], [3.845, 8.242, 10.123], [7.675, 4.534, 10.111], [7.702, 0.192, 10.178], [3.826, 4.05, 10.24], [0.027, 11.362, 10.288], [3.887, 15.191, 10.312], [4.112, 12.728, 11.803], [0.376, 9.075, 11.799], [7.457, 2.321, 11.81], [4.068, 6.206, 11.86], [4.156, 1.99, 11.879], [0.219, 13.631, 11.888], [1.688, 4.535, 12.176], [3.127, 9.552, 12.455], [6.888, 6.101, 12.508], [6.586, 11.301, 12.79], [2.788, 14.89, 12.892], [1.931, 12.166, 13.681], [1.921, 6.922, 13.655], [5.776, 8.764, 13.61], [1.832, 2.029, 13.718], [5.721, 3.619, 13.746], [5.711, 13.931, 13.785], [0.802, 9.641, 14.56], [4.481, 1.076, 14.672], [0.603, 14.8, 14.681], [4.47, 11.244, 14.628], [4.68, 6.157, 14.597], [0.607, 4.531, 14.763], [7.218, 1.878, 15.593], [7.3, 7.067, 15.522], [7.254, 12.099, 15.617], [3.351, 13.966, 15.701], [3.319, 3.741, 15.545], [3.464, 8.717, 15.446], [6.021, 14.75, 16.549], [6.026, 4.457, 16.596], [6.114, 9.596, 16.554], [2.17, 1.126, 16.619], [2.262, 6.236, 16.578], [2.238, 11.285, 16.494], [4.823, 1.904, 17.51], [4.944, 7.018, 17.415], [4.919, 12.118, 17.465], [1.017, 13.955, 17.518], [0.995, 3.672, 17.562], [1.114, 8.785, 17.468], [3.693, 14.792, 18.491], [3.676, 4.454, 18.4], [3.764, 9.563, 18.36], [7.516, 1.094, 18.422], [7.604, 6.233, 18.381], [7.605, 11.325, 18.435], [2.467, 1.978, 19.535], [2.616, 6.954, 19.434], [2.582, 12.111, 19.281], [6.369, 13.982, 19.366], [6.326, 3.627, 19.454], [6.405, 8.815, 19.386]]}}, {"contact_face": "(001)", "contact_strains_percent": [3.1, -0.6], "area_angstrom2": 118.4, "formula": "Ag71Si144Sn24", "electron_barrier_eV": 0.61, "hole_barrier_eV": 0.51, "interface_energy_J_per_m2": 0.84, "k_mesh": [4, 2, 1], "largest_force_eV_per_angstrom": 0.068, "relaxation_settled": true, "thickest_mixed_layer_angstrom": 0.0, "contact_atoms": 95, "contact_atoms_over_3.6_angstrom_from_the_semiconductors": 64, "structure_from_the_learned_potential": {"lattice_angstrom": [[-7.693, 0.0, 0.0], [-3.846, -15.386, 0.0], [0.019, 1.871, 40.079]], "species": ["Ag", "Ag", "Ag", "Ag", "Ag", "Ag", "Ag", "Ag", "Ag", "Ag", "Ag", "Ag", "Ag", "Ag", "Ag", "Ag", "Sn", "Sn", "Ag", "Ag", "Ag", "Sn", "Sn", "Si", "Si", "Si", "Si", "Si", "Si", "Si", "Si", "Si", "Si", "Si", "Si", "Si", "Si", "Si", "Si", "Si", "Si", "Si", "Si", "Si", "Si", "Si", "Si", "Si", "Si", "Si", "Si", "Si", "Si", "Si", "Si", "Si", "Si", "Si", "Si", "Si", "Si", "Si", "Si", "Si", "Si", "Si", "Si", "Si", "Si", "Si", "Si", "Si", "Si", "Si", "Si", "Si", "Si", "Si", "Si", "Si", "Si", "Si", "Si", "Si", "Si", "Si", "Si", "Si", "Si", "Si", "Si", "Si", "Si", "Si", "Si", "Si", "Si", "Si", "Si", "Si", "Si", "Si", "Si", "Si", "Si", "Si", "Si", "Si", "Si", "Si", "Si", "Si", "Si", "Si", "Si", "Si", "Si", "Si", "Si", "Si", "Si", "Si", "Si", "Si", "Si", "Si", "Si", "Si", "Si", "Si", "Si", "Si", "Si", "Si", "Si", "Si", "Si", "Si", "Si", "Si", "Si", "Si", "Si", "Si", "Si", "Si", "Si", "Si", "Si", "Si", "Si", "Si", "Si", "Si", "Si", "Si", "Si", "Si", "Si", "Si", "Si", "Si", "Si", "Si", "Si", "Si", "Si", "Sn", "Sn", "Ag", "Ag", "Ag", "Ag", "Sn", "Sn", "Ag", "Ag", "Ag", "Ag", "Ag", "Ag", "Ag", "Ag", "Ag", "Ag", "Ag", "Ag", "Ag", "Ag", "Ag", "Ag", "Sn", "Sn", "Sn", "Sn", "Ag", "Ag", "Ag", "Ag", "Ag", "Ag", "Ag", "Ag", "Sn", "Sn", "Sn", "Sn", "Ag", "Ag", "Ag", "Ag", "Ag", "Ag", "Ag", "Ag", "Ag", "Ag", "Ag", "Ag", "Ag", "Ag", "Ag", "Ag", "Sn", "Sn", "Sn", "Sn", "Ag", "Ag", "Ag", "Ag", "Ag", "Ag", "Ag", "Ag", "Sn", "Sn", "Sn", "Sn"], "cartesian_positions_angstrom": [[-5.969, -14.326, -15.892], [-1.758, -4.86, -15.876], [-8.911, -10.544, -15.753], [-6.503, -8.644, -15.743], [-6.948, -2.844, -15.73], [-3.589, -12.45, -15.74], [-4.636, -0.97, -15.731], [-4.138, -6.743, -15.727], [-8.034, -6.736, -13.963], [-5.075, -10.552, -13.96], [-2.657, -8.648, -13.955], [-7.386, -12.469, -13.966], [-9.741, -14.352, -13.927], [-5.679, -4.853, -13.922], [-3.492, -2.908, -13.868], [-0.378, -0.911, -13.858], [-3.146, -0.081, -13.522], [-8.416, -3.733, -13.504], [-4.776, -13.576, -13.318], [-2.945, -5.623, -13.303], [-7.711, -9.611, -13.225], [-10.084, -11.533, -13.21], [-5.333, -7.673, -13.189], [-4.502, -3.857, -11.606], [-10.883, -15.365, -11.604], [-6.952, -11.568, -11.54], [-8.432, -7.655, -11.535], [-3.207, -7.711, -11.414], [-4.484, -11.514, -11.408], [-6.948, -3.887, -11.376], [-8.436, -15.335, -11.378], [-7.689, -9.612, -10.292], [-3.838, -5.738, -10.239], [-7.554, -1.893, -10.242], [-3.977, -1.941, -10.246], [-3.848, -13.488, -10.234], [-7.676, -5.799, -10.213], [-7.707, -13.421, -10.216], [-3.845, -9.61, -10.16], [-1.92, -1.919, -9.004], [-9.586, -9.692, -8.859], [-5.795, -9.533, -8.856], [-1.914, -5.672, -8.864], [-5.776, -13.552, -8.866], [-5.757, -5.867, -8.839], [-9.623, -13.355, -8.837], [-5.765, -1.918, -8.729], [-1.912, -7.679, -7.558], [-5.777, -11.547, -7.557], [-1.917, -3.779, -7.508], [-1.926, -0.059, -7.508], [-5.775, -3.898, -7.474], [-9.606, -15.325, -7.474], [-5.765, -7.704, -7.411], [-9.618, -11.518, -7.411], [-3.836, -0.001, -6.122], [-7.666, -11.542, -6.121], [-7.717, -7.689, -6.121], [-0.003, -0.002, -6.131], [-3.88, -11.534, -6.125], [-3.81, -7.698, -6.125], [-3.84, -3.844, -6.13], [-7.698, -3.845, -6.123], [-7.693, -13.462, -4.76], [-7.693, -9.616, -4.76], [-7.693, -5.77, -4.76], [-3.846, -13.462, -4.76], [-3.846, -9.616, -4.76], [-3.846, -5.77, -4.76], [-3.846, -1.923, -4.76], [-7.693, -1.923, -4.76], [-1.923, -1.923, -3.4], [-5.77, -13.462, -3.4], [-5.77, -9.616, -3.4], [-5.77, -1.923, -3.4], [-9.616, -13.462, -3.4], [-9.616, -9.616, -3.4], [-1.923, -5.77, -3.4], [-5.77, -5.77, -3.4], [-1.923, 0.0, -2.04], [-5.77, -11.539, -2.04], [-5.77, -7.693, -2.04], [-5.77, 0.0, -2.04], [-9.616, -11.539, -2.04], [-9.616, -7.693, -2.04], [-1.923, -3.846, -2.04], [-5.77, -3.846, -2.04], [-7.693, -3.846, -0.68], [0.0, 0.0, -0.68], [-3.846, -11.539, -0.68], [-3.846, -3.846, -0.68], [-3.846, 0.0, -0.68], [-7.693, -11.539, -0.68], [-7.693, -7.693, -0.68], [-3.846, -7.693, -0.68], [-7.693, -1.923, 0.68], [-3.846, -13.462, 0.68], [-3.846, -9.616, 0.68], [-3.846, -1.923, 0.68], [-7.693, -13.462, 0.68], [-7.693, -9.616, 0.68], [-7.693, -5.77, 0.68], [-3.846, -5.77, 0.68], [-5.77, -5.77, 2.04], [-5.77, -1.923, 2.04], [-9.616, -13.462, 2.04], [-1.923, -5.77, 2.04], [-1.923, -1.923, 2.04], [-5.77, -13.462, 2.04], [-5.77, -9.616, 2.04], [-9.616, -9.616, 2.04], [-5.77, -3.846, 3.4], [-5.77, 0.0, 3.4], [-9.616, -11.539, 3.4], [-1.923, -3.846, 3.4], [-1.923, 0.0, 3.4], [-5.77, -11.539, 3.4], [-5.77, -7.693, 3.4], [-9.616, -7.693, 3.4], [-3.846, -7.693, 4.76], [-3.846, -3.846, 4.76], [-3.846, 0.0, 4.76], [-7.693, -7.693, 4.76], [-7.693, -3.846, 4.76], [0.0, 0.0, 4.76], [-3.846, -11.539, 4.76], [-7.693, -11.539, 4.76], [-3.871, -5.768, 6.126], [-3.853, -1.926, 6.12], [-7.699, -13.463, 6.128], [-7.657, -5.777, 6.128], [-7.691, -1.924, 6.128], [-3.843, -13.461, 6.12], [-3.824, -9.62, 6.126], [-7.732, -9.61, 6.128], [-1.918, -5.792, 7.418], [-5.778, -9.601, 7.417], [-5.765, -13.406, 7.472], [-1.932, -1.988, 7.474], [-9.624, -13.524, 7.499], [-5.766, -1.87, 7.498], [-5.761, -5.766, 7.565], [-9.628, -9.63, 7.565], [-1.926, -0.004, 8.72], [-1.907, -3.954, 8.846], [-5.792, -11.44, 8.844], [-5.759, -3.756, 8.869], [-9.635, -11.64, 8.87], [-1.952, -7.617, 8.871], [-5.746, -7.779, 8.873], [-5.774, -0.005, 8.975], [-7.697, -7.704, 10.181], [-7.577, -15.362, 10.212], [-0.126, -0.04, 10.215], [-3.829, -3.901, 10.217], [-3.875, -11.505, 10.218], [-7.713, -11.569, 10.241], [-7.678, -3.836, 10.244], [-3.848, -7.703, 10.307], [-3.093, -1.957, 11.335], [-4.611, -13.446, 11.341], [-7.052, -5.803, 11.43], [-8.342, -9.606, 11.431], [-4.58, -5.746, 11.559], [-3.122, -9.662, 11.561], [-7.058, -13.472, 11.603], [-0.648, -1.934, 11.606], [-6.237, -9.648, 13.237], [-9.14, -5.771, 13.248], [-3.845, -7.708, 13.252], [-8.627, -11.644, 13.33], [-6.756, -3.781, 13.327], [-1.927, -0.023, 13.461], [-10.943, -13.485, 13.537], [-4.444, -1.935, 13.538], [-7.06, -1.006, 13.875], [-8.33, -14.417, 13.877], [-4.136, -4.864, 13.994], [-3.546, -10.556, 13.997], [-8.904, -8.649, 14.001], [-6.476, -6.774, 14.001], [-5.985, -12.473, 14.044], [-1.708, -2.953, 14.048], [-7.439, -10.566, 15.786], [-7.941, -4.861, 15.791], [-5.052, -8.664, 15.788], [-2.638, -6.766, 15.789], [-4.566, -14.438, 15.872], [-3.129, -0.992, 15.876], [-5.575, -2.976, 15.909], [-9.808, -12.452, 15.911], [-5.286, -5.821, 16.621], [-8.17, -1.943, 16.624], [-7.214, -13.49, 16.623], [-10.092, -9.611, 16.622], [-7.691, -7.716, 16.565], [-2.904, -3.896, 16.568], [-5.77, -0.023, 16.537], [-4.787, -11.537, 16.562], [-3.843, -7.72, 18.403], [-6.756, -3.886, 18.425], [-1.922, -0.028, 18.419], [-8.624, -11.553, 18.424], [-6.237, -9.645, 18.398], [-9.142, -5.791, 18.4], [-4.34, -1.95, 18.441], [-11.043, -13.489, 18.44], [-8.882, -8.67, 19.193], [-4.097, -4.834, 19.203], [-6.965, -0.978, 19.209], [-5.989, -12.529, 19.194], [-6.495, -6.767, 19.194], [-1.699, -2.912, 19.195], [-8.418, -14.463, 19.208], [-3.589, -10.607, 19.198], [-5.035, -8.672, 20.928], [-7.943, -4.83, 20.935], [-3.123, -0.98, 20.965], [-9.831, -12.523, 20.96], [-7.439, -10.614, 20.933], [-2.653, -6.77, 20.93], [-5.555, -2.924, 20.96], [-4.57, -14.466, 20.966], [-5.303, -5.803, 21.736], [-8.185, -1.944, 21.719], [-7.197, -13.506, 21.716], [-10.074, -9.644, 21.731], [-7.689, -7.72, 21.721], [-2.917, -3.896, 21.711], [-5.769, -0.03, 21.753], [-4.769, -11.547, 21.703], [-3.843, -7.726, 23.566], [-6.76, -3.886, 23.586], [-1.926, -0.034, 23.668], [-8.625, -11.57, 23.582], [-6.237, -9.615, 23.499], [-9.144, -5.83, 23.503], [-4.36, -1.975, 23.526], [-11.028, -13.479, 23.526]]}, "structure_relaxed_in_r2scan": {"lattice_angstrom": [[-7.693, 0.0, 0.0], [-3.846, -15.386, 0.0], [0.016, 1.883, 40.1]], "species": ["Ag", "Ag", "Ag", "Ag", "Ag", "Ag", "Ag", "Ag", "Ag", "Ag", "Ag", "Ag", "Ag", "Ag", "Ag", "Ag", "Sn", "Sn", "Ag", "Ag", "Ag", "Sn", "Sn", "Si", "Si", "Si", "Si", "Si", "Si", "Si", "Si", "Si", "Si", "Si", "Si", "Si", "Si", "Si", "Si", "Si", "Si", "Si", "Si", "Si", "Si", "Si", "Si", "Si", "Si", "Si", "Si", "Si", "Si", "Si", "Si", "Si", "Si", "Si", "Si", "Si", "Si", "Si", "Si", "Si", "Si", "Si", "Si", "Si", "Si", "Si", "Si", "Si", "Si", "Si", "Si", "Si", "Si", "Si", "Si", "Si", "Si", "Si", "Si", "Si", "Si", "Si", "Si", "Si", "Si", "Si", "Si", "Si", "Si", "Si", "Si", "Si", "Si", "Si", "Si", "Si", "Si", "Si", "Si", "Si", "Si", "Si", "Si", "Si", "Si", "Si", "Si", "Si", "Si", "Si", "Si", "Si", "Si", "Si", "Si", "Si", "Si", "Si", "Si", "Si", "Si", "Si", "Si", "Si", "Si", "Si", "Si", "Si", "Si", "Si", "Si", "Si", "Si", "Si", "Si", "Si", "Si", "Si", "Si", "Si", "Si", "Si", "Si", "Si", "Si", "Si", "Si", "Si", "Si", "Si", "Si", "Si", "Si", "Si", "Si", "Si", "Si", "Si", "Si", "Si", "Si", "Si", "Si", "Sn", "Sn", "Ag", "Ag", "Ag", "Ag", "Sn", "Sn", "Ag", "Ag", "Ag", "Ag", "Ag", "Ag", "Ag", "Ag", "Ag", "Ag", "Ag", "Ag", "Ag", "Ag", "Ag", "Ag", "Sn", "Sn", "Sn", "Sn", "Ag", "Ag", "Ag", "Ag", "Ag", "Ag", "Ag", "Ag", "Sn", "Sn", "Sn", "Sn", "Ag", "Ag", "Ag", "Ag", "Ag", "Ag", "Ag", "Ag", "Ag", "Ag", "Ag", "Ag", "Ag", "Ag", "Ag", "Ag", "Sn", "Sn", "Sn", "Sn", "Ag", "Ag", "Ag", "Ag", "Ag", "Ag", "Ag", "Ag", "Sn", "Sn", "Sn", "Sn"], "cartesian_positions_angstrom": [[-5.975, -14.341, -15.848], [-1.751, -4.866, -15.842], [-8.898, -10.544, -15.74], [-6.516, -8.658, -15.735], [-6.942, -2.844, -15.746], [-3.605, -12.448, -15.759], [-4.626, -0.978, -15.746], [-4.119, -6.76, -15.747], [-8.025, -6.753, -13.933], [-5.109, -10.57, -13.973], [-2.617, -8.64, -13.969], [-7.392, -12.461, -13.933], [-9.748, -14.342, -13.951], [-5.659, -4.87, -13.945], [-3.477, -2.928, -13.855], [-0.387, -0.901, -13.847], [-3.18, -0.11, -13.524], [-8.374, -3.721, -13.52], [-4.79, -13.58, -13.306], [-2.928, -5.63, -13.291], [-7.71, -9.612, -13.149], [-10.149, -11.53, -13.259], [-5.27, -7.684, -13.243], [-4.522, -3.848, -11.597], [-10.864, -15.374, -11.599], [-6.891, -11.571, -11.508], [-8.489, -7.652, -11.501], [-3.203, -7.706, -11.373], [-4.482, -11.517, -11.368], [-6.953, -3.877, -11.352], [-8.432, -15.347, -11.35], [-7.69, -9.613, -10.291], [-3.86, -5.722, -10.229], [-7.557, -1.885, -10.225], [-3.981, -1.953, -10.224], [-3.831, -13.504, -10.229], [-7.693, -5.799, -10.208], [-7.689, -13.423, -10.21], [-3.845, -9.61, -10.134], [-1.922, -1.92, -8.99], [-9.581, -9.696, -8.848], [-5.801, -9.531, -8.848], [-1.928, -5.669, -8.862], [-5.762, -13.557, -8.862], [-5.772, -5.875, -8.835], [-9.611, -13.352, -8.835], [-5.769, -1.92, -8.722], [-1.915, -7.678, -7.569], [-5.776, -11.551, -7.568], [-1.92, -3.782, -7.504], [-1.925, -0.06, -7.504], [-5.78, -3.901, -7.481], [-9.604, -15.326, -7.481], [-5.77, -7.706, -7.402], [-9.614, -11.522, -7.402], [-3.839, 0.0, -6.122], [-7.657, -11.542, -6.12], [-7.727, -7.689, -6.12], [0.001, 0.0, -6.131], [-3.885, -11.532, -6.125], [-3.806, -7.699, -6.126], [-3.845, -3.845, -6.131], [-7.699, -3.846, -6.122], [-7.693, -13.462, -4.76], [-7.693, -9.616, -4.76], [-7.693, -5.77, -4.76], [-3.846, -13.462, -4.76], [-3.846, -9.616, -4.76], [-3.846, -5.77, -4.76], [-3.846, -1.923, -4.76], [-7.693, -1.923, -4.76], [-1.923, -1.923, -3.4], [-5.77, -13.462, -3.4], [-5.77, -9.616, -3.4], [-5.77, -1.923, -3.4], [-9.616, -13.462, -3.4], [-9.616, -9.616, -3.4], [-1.923, -5.77, -3.4], [-5.77, -5.77, -3.4], [-1.923, 0.0, -2.04], [-5.77, -11.539, -2.04], [-5.77, -7.693, -2.04], [-5.77, 0.0, -2.04], [-9.616, -11.539, -2.04], [-9.616, -7.693, -2.04], [-1.923, -3.846, -2.04], [-5.77, -3.846, -2.04], [-7.693, -3.846, -0.68], [0.0, 0.0, -0.68], [-3.846, -11.539, -0.68], [-3.846, -3.846, -0.68], [-3.846, 0.0, -0.68], [-7.693, -11.539, -0.68], [-7.693, -7.693, -0.68], [-3.846, -7.693, -0.68], [-7.693, -1.923, 0.68], [-3.846, -13.462, 0.68], [-3.846, -9.616, 0.68], [-3.846, -1.923, 0.68], [-7.693, -13.462, 0.68], [-7.693, -9.616, 0.68], [-7.693, -5.77, 0.68], [-3.846, -5.77, 0.68], [-5.77, -5.77, 2.04], [-5.77, -1.923, 2.04], [-9.616, -13.462, 2.04], [-1.923, -5.77, 2.04], [-1.923, -1.923, 2.04], [-5.77, -13.462, 2.04], [-5.77, -9.616, 2.04], [-9.616, -9.616, 2.04], [-5.77, -3.846, 3.4], [-5.77, 0.0, 3.4], [-9.616, -11.539, 3.4], [-1.923, -3.846, 3.4], [-1.923, 0.0, 3.4], [-5.77, -11.539, 3.4], [-5.77, -7.693, 3.4], [-9.616, -7.693, 3.4], [-3.846, -7.693, 4.76], [-3.846, -3.846, 4.76], [-3.846, 0.0, 4.76], [-7.693, -7.693, 4.76], [-7.693, -3.846, 4.76], [0.0, 0.0, 4.76], [-3.846, -11.539, 4.76], [-7.693, -11.539, 4.76], [-3.881, -5.767, 6.124], [-3.854, -1.926, 6.118], [-7.692, -13.462, 6.128], [-7.654, -5.779, 6.127], [-7.696, -1.925, 6.128], [-3.842, -13.46, 6.118], [-3.814, -9.62, 6.125], [-7.734, -9.608, 6.127], [-1.922, -5.793, 7.408], [-5.774, -9.598, 7.408], [-5.759, -13.405, 7.48], [-1.937, -1.985, 7.479], [-9.62, -13.52, 7.493], [-5.769, -1.871, 7.494], [-5.764, -5.762, 7.572], [-9.624, -9.627, 7.573], [-1.927, -0.003, 8.715], [-1.922, -3.959, 8.836], [-5.776, -11.433, 8.837], [-5.78, -3.755, 8.86], [-9.611, -11.637, 8.859], [-1.959, -7.614, 8.863], [-5.738, -7.777, 8.862], [-5.773, -0.003, 8.961], [-7.695, -7.698, 10.151], [-7.577, -15.348, 10.199], [-0.124, -0.046, 10.199], [-3.85, -3.907, 10.196], [-3.849, -11.489, 10.196], [-7.688, -11.58, 10.239], [-7.704, -3.814, 10.239], [-3.849, -7.697, 10.312], [-3.109, -1.957, 11.291], [-4.591, -13.438, 11.293], [-7.056, -5.792, 11.391], [-8.336, -9.604, 11.392], [-4.646, -5.736, 11.532], [-3.053, -9.662, 11.529], [-7.02, -13.475, 11.602], [-0.679, -1.92, 11.602], [-6.306, -9.643, 13.294], [-9.074, -5.773, 13.298], [-3.846, -7.706, 13.183], [-8.642, -11.658, 13.319], [-6.741, -3.764, 13.324], [-1.926, -0.019, 13.478], [-10.973, -13.499, 13.521], [-4.414, -1.918, 13.523], [-7.045, -0.995, 13.887], [-8.345, -14.424, 13.892], [-4.134, -4.868, 13.964], [-3.553, -10.548, 13.963], [-8.94, -8.658, 14.015], [-6.443, -6.761, 14.02], [-5.995, -12.459, 14.06], [-1.699, -2.962, 14.066], [-7.462, -10.563, 15.805], [-7.921, -4.86, 15.81], [-5.04, -8.655, 15.783], [-2.65, -6.77, 15.783], [-4.557, -14.42, 15.885], [-3.135, -1.006, 15.888], [-5.564, -2.958, 15.884], [-9.818, -12.467, 15.884], [-5.261, -5.794, 16.619], [-8.15, -1.932, 16.62], [-7.234, -13.495, 16.618], [-10.12, -9.631, 16.617], [-7.691, -7.713, 16.528], [-2.899, -3.891, 16.554], [-5.77, -0.021, 16.542], [-4.793, -11.536, 16.548], [-3.845, -7.717, 18.435], [-6.749, -3.874, 18.445], [-1.922, -0.023, 18.428], [-8.634, -11.56, 18.444], [-6.243, -9.646, 18.396], [-9.14, -5.789, 18.398], [-4.359, -1.964, 18.461], [-11.025, -13.469, 18.459], [-8.895, -8.678, 19.186], [-4.094, -4.846, 19.217], [-6.973, -0.981, 19.225], [-6.003, -12.532, 19.179], [-6.486, -6.756, 19.187], [-1.687, -2.902, 19.182], [-8.412, -14.456, 19.222], [-3.597, -10.59, 19.213], [-5.044, -8.68, 20.95], [-7.938, -4.842, 20.938], [-3.135, -0.982, 20.967], [-9.841, -12.526, 20.992], [-7.444, -10.594, 20.934], [-2.646, -6.756, 20.95], [-5.544, -2.913, 20.994], [-4.556, -14.456, 20.967], [-5.303, -5.801, 21.756], [-8.212, -1.952, 21.728], [-7.173, -13.487, 21.722], [-10.078, -9.635, 21.753], [-7.691, -7.718, 21.7], [-2.909, -3.882, 21.71], [-5.768, -0.027, 21.77], [-4.782, -11.556, 21.707], [-3.846, -7.72, 23.623], [-6.759, -3.876, 23.62], [-1.922, -0.028, 23.711], [-8.625, -11.565, 23.613], [-6.267, -9.622, 23.517], [-9.12, -5.819, 23.519], [-4.333, -1.955, 23.559], [-11.051, -13.487, 23.558]]}}, {"contact_face": "(010)", "contact_strains_percent": [1.5, -6.7], "area_angstrom2": 118.4, "formula": "Ag79Si134Sn30", "electron_barrier_eV": 0.64, "hole_barrier_eV": 0.48, "interface_energy_J_per_m2": 0.99, "k_mesh": [4, 4, 1], "largest_force_eV_per_angstrom": 0.05, "relaxation_settled": true, "thickest_mixed_layer_angstrom": 0.0, "contact_atoms": 109, "contact_atoms_over_3.6_angstrom_from_the_semiconductors": 82, "structure_from_the_learned_potential": {"lattice_angstrom": [[7.693, 7.693, 0.0], [-7.693, 7.693, 0.0], [1.177, 1.667, 41.195]], "species": ["Ag", "Sn", "Ag", "Sn", "Ag", "Ag", "Sn", "Sn", "Sn", "Ag", "Ag", "Ag", "Ag", "Ag", "Ag", "Ag", "Ag", "Sn", "Ag", "Sn", "Sn", "Ag", "Ag", "Ag", "Ag", "Ag", "Ag", "Sn", "Ag", "Sn", "Si", "Si", "Si", "Si", "Si", "Si", "Si", "Si", "Si", "Si", "Si", "Si", "Si", "Si", "Si", "Si", "Si", "Si", "Si", "Si", "Si", "Si", "Si", "Si", "Si", "Si", "Si", "Si", "Si", "Si", "Si", "Si", "Si", "Si", "Si", "Si", "Si", "Si", "Si", "Si", "Si", "Si", "Si", "Si", "Si", "Si", "Si", "Si", "Si", "Si", "Si", "Si", "Si", "Si", "Si", "Si", "Si", "Si", "Si", "Si", "Si", "Si", "Si", "Si", "Si", "Si", "Si", "Si", "Si", "Si", "Si", "Si", "Si", "Si", "Si", "Si", "Si", "Si", "Si", "Si", "Si", "Si", "Si", "Si", "Si", "Si", "Si", "Si", "Si", "Si", "Si", "Si", "Si", "Si", "Si", "Si", "Si", "Si", "Si", "Si", "Si", "Si", "Si", "Si", "Si", "Si", "Si", "Si", "Si", "Si", "Si", "Si", "Si", "Si", "Si", "Si", "Si", "Si", "Si", "Si", "Si", "Si", "Si", "Si", "Si", "Si", "Si", "Si", "Si", "Si", "Si", "Si", "Si", "Si", "Sn", "Ag", "Sn", "Ag", "Sn", "Ag", "Ag", "Ag", "Sn", "Ag", "Sn", "Ag", "Ag", "Ag", "Ag", "Ag", "Ag", "Ag", "Ag", "Ag", "Ag", "Ag", "Sn", "Sn", "Ag", "Sn", "Sn", "Sn", "Ag", "Ag", "Ag", "Ag", "Ag", "Ag", "Ag", "Ag", "Ag", "Ag", "Ag", "Sn", "Sn", "Sn", "Sn", "Sn", "Ag", "Ag", "Ag", "Ag", "Ag", "Ag", "Ag", "Ag", "Ag", "Ag", "Ag", "Ag", "Ag", "Ag", "Ag", "Ag", "Ag", "Ag", "Ag", "Ag", "Sn", "Sn", "Sn", "Sn", "Sn", "Ag", "Ag", "Ag", "Ag", "Ag", "Ag", "Ag", "Ag", "Ag", "Ag"], "cartesian_positions_angstrom": [[5.316, 8.093, -16.654], [-0.056, 12.28, -16.58], [-0.65, 4.937, -16.511], [-3.209, 3.204, -16.561], [-5.269, 6.424, -16.495], [-3.634, 10.962, -16.476], [1.575, 1.584, -16.518], [2.938, 6.385, -16.503], [-1.56, 7.866, -16.317], [0.923, 9.496, -16.256], [-0.056, 14.908, -15.33], [5.33, 5.596, -15.236], [-0.825, 2.292, -15.104], [1.745, 4.085, -15.029], [-3.074, 5.672, -14.831], [0.79, 6.917, -14.726], [-3.826, 8.474, -14.709], [2.27, 11.561, -14.303], [2.983, 8.673, -14.263], [-2.912, 10.96, -13.634], [-0.617, 4.632, -13.498], [0.22, 9.621, -13.422], [-5.798, 6.576, -13.456], [-0.394, 12.419, -13.51], [3.281, 5.956, -13.411], [-2.907, 3.012, -13.331], [1.448, 1.644, -13.416], [5.694, 7.89, -13.279], [-1.447, 7.41, -13.18], [-3.828, 7.733, -11.85], [-7.538, 7.685, -11.709], [3.173, 3.901, -11.518], [0.556, 7.716, -11.508], [3.028, 7.707, -11.523], [3.189, 11.481, -11.471], [0.743, 3.863, -11.416], [0.751, 11.492, -11.438], [0.092, 13.477, -10.281], [0.075, 1.9, -10.268], [3.718, 5.816, -10.225], [-3.904, 5.688, -10.234], [3.714, 9.57, -10.22], [-3.924, 9.725, -10.201], [0.135, 5.791, -10.175], [0.113, 9.605, -10.154], [5.769, 5.767, -8.996], [5.757, 9.614, -8.986], [-1.908, 5.744, -8.96], [-1.919, 9.656, -8.938], [-5.76, 5.814, -8.804], [-5.783, 9.585, -8.787], [1.938, 5.789, -8.7], [1.933, 9.61, -8.696], [5.779, 7.69, -7.581], [-1.928, 7.693, -7.57], [-1.922, 3.834, -7.556], [-1.923, 11.563, -7.544], [1.916, 3.822, -7.433], [1.924, 11.58, -7.439], [-5.764, 7.694, -7.422], [1.932, 7.698, -7.368], [-0.026, -0.001, -6.133], [-0.026, 3.838, -6.126], [3.869, 11.545, -6.13], [-3.816, 7.692, -6.126], [-3.829, 11.537, -6.127], [3.896, 7.692, -6.117], [-0.038, 7.692, -6.119], [-0.018, 11.551, -6.126], [0.0, 1.923, -4.76], [0.0, 5.77, -4.76], [-3.846, 5.77, -4.76], [-3.846, 9.616, -4.76], [3.846, 5.77, -4.76], [3.846, 9.616, -4.76], [0.0, 9.616, -4.76], [0.0, 13.462, -4.76], [-5.77, 5.77, -3.4], [1.923, 1.923, -3.4], [-1.923, 1.923, -3.4], [-1.923, 5.77, -3.4], [-1.923, 9.616, -3.4], [5.77, 5.77, -3.4], [1.923, 5.77, -3.4], [1.923, 9.616, -3.4], [-5.77, 7.693, -2.04], [1.923, 3.846, -2.04], [-1.923, 3.846, -2.04], [-1.923, 7.693, -2.04], [-1.923, 11.539, -2.04], [5.77, 7.693, -2.04], [1.923, 7.693, -2.04], [1.923, 11.539, -2.04], [3.846, 11.539, -0.68], [-3.846, 7.693, -0.68], [0.0, 0.0, -0.68], [0.0, 3.846, -0.68], [0.0, 7.693, -0.68], [0.0, 11.539, -0.68], [3.846, 3.846, -0.68], [3.846, 7.693, -0.68], [-3.846, 5.77, 0.68], [-3.846, 9.616, 0.68], [0.0, 1.923, 0.68], [0.0, 5.77, 0.68], [0.0, 9.616, 0.68], [0.0, 13.462, 0.68], [3.846, 5.77, 0.68], [3.846, 9.616, 0.68], [-1.923, 1.923, 2.04], [-1.923, 5.77, 2.04], [1.923, 13.462, 2.04], [-5.77, 9.616, 2.04], [1.923, 5.77, 2.04], [1.923, 9.616, 2.04], [-1.923, 9.616, 2.04], [5.77, 5.77, 2.04], [-1.923, 3.846, 3.4], [-1.923, 7.693, 3.4], [-5.77, 7.693, 3.4], [1.923, 3.846, 3.4], [1.923, 7.693, 3.4], [1.923, 11.539, 3.4], [-1.923, 11.539, 3.4], [5.77, 7.693, 3.4], [0.0, 0.0, 4.76], [0.0, 3.846, 4.76], [-3.846, 3.846, 4.76], [-3.846, 7.693, 4.76], [3.846, 3.846, 4.76], [3.846, 7.693, 4.76], [0.0, 7.693, 4.76], [0.0, 11.539, 4.76], [-0.002, 1.939, 6.194], [-0.005, 5.764, 6.076], [-3.871, 5.764, 6.093], [-3.844, 9.624, 6.138], [3.859, 5.767, 6.098], [3.848, 9.612, 6.155], [0.003, 9.614, 6.19], [-0.0, 13.457, 6.062], [-1.933, 5.749, 7.396], [1.915, 5.771, 7.412], [-1.884, 13.444, 7.42], [1.881, 13.428, 7.425], [1.964, 1.964, 7.561], [-1.957, 9.599, 7.56], [1.956, 9.586, 7.581], [5.737, 9.637, 7.587], [-5.755, 7.647, 8.79], [5.757, 7.618, 8.835], [-1.927, 7.59, 8.831], [-1.933, 11.583, 8.866], [1.906, 11.563, 8.879], [1.996, 3.96, 8.895], [1.932, 7.587, 8.895], [-2.039, 3.943, 8.889], [-3.827, 7.011, 10.115], [3.901, 4.588, 10.149], [0.005, 0.034, 10.15], [3.882, 7.05, 10.143], [-0.034, 7.218, 10.178], [-3.925, 4.558, 10.2], [-0.022, 11.442, 10.218], [-0.03, 4.414, 10.515], [-5.53, 8.535, 11.382], [-0.171, 9.327, 11.791], [-0.494, 1.811, 11.847], [0.426, 13.471, 11.848], [-2.901, 8.483, 12.209], [2.445, 11.026, 12.187], [-2.485, 3.735, 12.305], [4.274, 8.558, 12.315], [5.246, 5.294, 12.334], [3.265, 3.234, 12.466], [-1.104, 6.323, 12.576], [-4.285, 6.0, 12.719], [0.458, 4.075, 13.383], [2.749, 5.93, 13.667], [6.561, 7.277, 13.754], [1.778, 8.725, 13.736], [-0.24, 11.58, 13.91], [-6.39, 8.947, 14.0], [-1.125, 8.938, 14.477], [-2.231, 4.966, 14.882], [1.276, 13.948, 14.963], [-3.901, 7.956, 14.972], [-1.177, 2.16, 14.993], [4.167, 7.937, 15.203], [2.366, 11.253, 15.111], [0.426, 6.536, 15.131], [-2.559, 12.63, 15.202], [2.673, 3.37, 15.298], [0.272, 4.068, 16.688], [1.84, 8.737, 16.68], [-2.652, 10.122, 16.657], [-4.233, 5.647, 16.805], [6.585, 7.142, 16.662], [-6.429, 8.883, 16.785], [2.752, 5.863, 16.777], [-1.811, 7.298, 16.808], [4.414, 10.449, 16.817], [-0.189, 11.925, 16.728], [2.653, 3.303, 18.297], [4.196, 7.902, 18.287], [-0.427, 9.458, 18.285], [-1.949, 4.842, 18.382], [1.099, 14.091, 18.308], [-1.006, 1.956, 18.348], [0.506, 6.58, 18.339], [-4.105, 8.14, 18.339], [2.061, 11.196, 18.32], [-2.558, 12.722, 18.28], [-6.405, 8.896, 19.93], [2.832, 5.796, 19.91], [-1.783, 7.367, 19.916], [4.34, 10.415, 19.894], [-0.28, 11.971, 19.858], [0.427, 4.054, 19.939], [1.924, 8.645, 19.876], [-2.68, 10.223, 19.879], [-4.229, 5.617, 19.922], [6.512, 7.136, 19.902], [2.745, 3.285, 21.519], [4.2, 7.916, 21.493], [-0.38, 9.429, 21.454], [-1.903, 4.854, 21.492], [1.124, 14.034, 21.445], [-1.023, 1.969, 21.486], [0.568, 6.561, 21.529], [-4.019, 8.117, 21.517], [2.048, 11.174, 21.429], [-2.499, 12.696, 21.51], [0.437, 4.055, 23.078], [1.863, 8.714, 23.102], [-2.608, 10.183, 23.116], [-4.26, 5.6, 23.025], [6.51, 7.105, 23.035], [-6.426, 8.84, 22.984], [2.883, 5.838, 23.11], [-1.755, 7.391, 23.153], [4.237, 10.494, 23.03], [-0.201, 11.877, 23.115]]}, "structure_relaxed_in_r2scan": {"lattice_angstrom": [[7.693, 7.693, 0.0], [-7.693, 7.693, 0.0], [1.153, 1.659, 41.179]], "species": ["Ag", "Sn", "Ag", "Sn", "Ag", "Ag", "Sn", "Sn", "Sn", "Ag", "Ag", "Ag", "Ag", "Ag", "Ag", "Ag", "Ag", "Sn", "Ag", "Sn", "Sn", "Ag", "Ag", "Ag", "Ag", "Ag", "Ag", "Sn", "Ag", "Sn", "Si", "Si", "Si", "Si", "Si", "Si", "Si", "Si", "Si", "Si", "Si", "Si", "Si", "Si", "Si", "Si", "Si", "Si", "Si", "Si", "Si", "Si", "Si", "Si", "Si", "Si", "Si", "Si", "Si", "Si", "Si", "Si", "Si", "Si", "Si", "Si", "Si", "Si", "Si", "Si", "Si", "Si", "Si", "Si", "Si", "Si", "Si", "Si", "Si", "Si", "Si", "Si", "Si", "Si", "Si", "Si", "Si", "Si", "Si", "Si", "Si", "Si", "Si", "Si", "Si", "Si", "Si", "Si", "Si", "Si", "Si", "Si", "Si", "Si", "Si", "Si", "Si", "Si", "Si", "Si", "Si", "Si", "Si", "Si", "Si", "Si", "Si", "Si", "Si", "Si", "Si", "Si", "Si", "Si", "Si", "Si", "Si", "Si", "Si", "Si", "Si", "Si", "Si", "Si", "Si", "Si", "Si", "Si", "Si", "Si", "Si", "Si", "Si", "Si", "Si", "Si", "Si", "Si", "Si", "Si", "Si", "Si", "Si", "Si", "Si", "Si", "Si", "Si", "Si", "Si", "Si", "Si", "Si", "Si", "Sn", "Ag", "Sn", "Ag", "Sn", "Ag", "Ag", "Ag", "Sn", "Ag", "Sn", "Ag", "Ag", "Ag", "Ag", "Ag", "Ag", "Ag", "Ag", "Ag", "Ag", "Ag", "Sn", "Sn", "Ag", "Sn", "Sn", "Sn", "Ag", "Ag", "Ag", "Ag", "Ag", "Ag", "Ag", "Ag", "Ag", "Ag", "Ag", "Sn", "Sn", "Sn", "Sn", "Sn", "Ag", "Ag", "Ag", "Ag", "Ag", "Ag", "Ag", "Ag", "Ag", "Ag", "Ag", "Ag", "Ag", "Ag", "Ag", "Ag", "Ag", "Ag", "Ag", "Ag", "Sn", "Sn", "Sn", "Sn", "Sn", "Ag", "Ag", "Ag", "Ag", "Ag", "Ag", "Ag", "Ag", "Ag", "Ag"], "cartesian_positions_angstrom": [[5.298, 8.105, -16.59], [-0.015, 12.281, -16.598], [-0.635, 4.949, -16.522], [-3.183, 3.217, -16.565], [-5.259, 6.464, -16.507], [-3.632, 10.982, -16.463], [1.626, 1.589, -16.474], [2.97, 6.359, -16.52], [-1.55, 7.857, -16.378], [0.898, 9.527, -16.217], [-0.037, 14.908, -15.316], [5.373, 5.58, -15.223], [-0.8, 2.297, -15.098], [1.731, 4.106, -15.026], [-3.063, 5.707, -14.85], [0.789, 6.911, -14.797], [-3.749, 8.49, -14.684], [2.304, 11.577, -14.274], [2.938, 8.68, -14.257], [-2.969, 11.01, -13.623], [-0.611, 4.616, -13.508], [0.263, 9.576, -13.396], [-5.787, 6.591, -13.436], [-0.38, 12.316, -13.532], [3.279, 5.98, -13.427], [-2.895, 3.032, -13.324], [1.454, 1.626, -13.441], [5.677, 7.907, -13.314], [-1.409, 7.379, -13.172], [-3.79, 7.729, -11.845], [-7.57, 7.688, -11.712], [3.171, 3.892, -11.476], [0.517, 7.703, -11.453], [2.988, 7.698, -11.511], [3.181, 11.461, -11.448], [0.735, 3.881, -11.392], [0.744, 11.499, -11.419], [0.086, 13.485, -10.276], [0.074, 1.9, -10.273], [3.706, 5.819, -10.217], [-3.898, 5.682, -10.241], [3.706, 9.551, -10.216], [-3.924, 9.709, -10.189], [0.119, 5.78, -10.125], [0.096, 9.614, -10.137], [5.763, 5.771, -8.989], [5.755, 9.606, -8.984], [-1.922, 5.732, -8.93], [-1.93, 9.658, -8.916], [-5.76, 5.818, -8.81], [-5.789, 9.576, -8.782], [1.938, 5.787, -8.678], [1.93, 9.602, -8.691], [5.777, 7.689, -7.578], [-1.932, 7.691, -7.566], [-1.93, 3.819, -7.545], [-1.926, 11.57, -7.537], [1.913, 3.814, -7.432], [1.921, 11.579, -7.449], [-5.764, 7.69, -7.419], [1.931, 7.698, -7.358], [-0.027, -0.003, -6.131], [-0.029, 3.837, -6.123], [3.862, 11.544, -6.128], [-3.816, 7.693, -6.123], [-3.831, 11.537, -6.125], [3.897, 7.694, -6.112], [-0.043, 7.691, -6.116], [-0.018, 11.552, -6.127], [0.0, 1.923, -4.76], [0.0, 5.77, -4.76], [-3.846, 5.77, -4.76], [-3.846, 9.616, -4.76], [3.846, 5.77, -4.76], [3.846, 9.616, -4.76], [0.0, 9.616, -4.76], [0.0, 13.462, -4.76], [-5.77, 5.77, -3.4], [1.923, 1.923, -3.4], [-1.923, 1.923, -3.4], [-1.923, 5.77, -3.4], [-1.923, 9.616, -3.4], [5.77, 5.77, -3.4], [1.923, 5.77, -3.4], [1.923, 9.616, -3.4], [-5.77, 7.693, -2.04], [1.923, 3.846, -2.04], [-1.923, 3.846, -2.04], [-1.923, 7.693, -2.04], [-1.923, 11.539, -2.04], [5.77, 7.693, -2.04], [1.923, 7.693, -2.04], [1.923, 11.539, -2.04], [3.846, 11.539, -0.68], [-3.846, 7.693, -0.68], [0.0, 0.0, -0.68], [0.0, 3.846, -0.68], [0.0, 7.693, -0.68], [0.0, 11.539, -0.68], [3.846, 3.846, -0.68], [3.846, 7.693, -0.68], [-3.846, 5.77, 0.68], [-3.846, 9.616, 0.68], [0.0, 1.923, 0.68], [0.0, 5.77, 0.68], [0.0, 9.616, 0.68], [0.0, 13.462, 0.68], [3.846, 5.77, 0.68], [3.846, 9.616, 0.68], [-1.923, 1.923, 2.04], [-1.923, 5.77, 2.04], [1.923, 13.462, 2.04], [-5.77, 9.616, 2.04], [1.923, 5.77, 2.04], [1.923, 9.616, 2.04], [-1.923, 9.616, 2.04], [5.77, 5.77, 2.04], [-1.923, 3.846, 3.4], [-1.923, 7.693, 3.4], [-5.77, 7.693, 3.4], [1.923, 3.846, 3.4], [1.923, 7.693, 3.4], [1.923, 11.539, 3.4], [-1.923, 11.539, 3.4], [5.77, 7.693, 3.4], [0.0, 0.0, 4.76], [0.0, 3.846, 4.76], [-3.846, 3.846, 4.76], [-3.846, 7.693, 4.76], [3.846, 3.846, 4.76], [3.846, 7.693, 4.76], [0.0, 7.693, 4.76], [0.0, 11.539, 4.76], [-0.004, 1.943, 6.192], [-0.004, 5.762, 6.08], [-3.874, 5.762, 6.095], [-3.842, 9.625, 6.135], [3.863, 5.767, 6.101], [3.853, 9.613, 6.151], [0.006, 9.616, 6.186], [-0.002, 13.458, 6.062], [-1.937, 5.75, 7.394], [1.923, 5.775, 7.41], [-1.88, 13.451, 7.425], [1.875, 13.427, 7.425], [1.962, 1.962, 7.55], [-1.954, 9.605, 7.55], [1.959, 9.591, 7.567], [5.741, 9.645, 7.584], [-5.754, 7.646, 8.781], [5.772, 7.632, 8.83], [-1.937, 7.596, 8.813], [-1.926, 11.582, 8.863], [1.906, 11.561, 8.877], [2.0, 3.957, 8.885], [1.937, 7.6, 8.879], [-2.047, 3.947, 8.9], [-3.828, 7.037, 10.11], [3.907, 4.618, 10.111], [0.016, 0.033, 10.153], [3.89, 7.06, 10.12], [-0.033, 7.216, 10.136], [-3.94, 4.591, 10.188], [-0.023, 11.429, 10.215], [-0.017, 4.456, 10.496], [-5.539, 8.638, 11.317], [-0.191, 9.298, 11.772], [-0.529, 1.802, 11.85], [0.417, 13.453, 11.846], [-2.966, 8.526, 12.223], [2.46, 11.027, 12.202], [-2.483, 3.743, 12.278], [4.257, 8.578, 12.291], [5.241, 5.344, 12.318], [3.218, 3.293, 12.424], [-1.19, 6.342, 12.574], [-4.317, 6.018, 12.679], [0.421, 4.103, 13.352], [2.729, 5.915, 13.669], [6.593, 7.29, 13.738], [1.769, 8.717, 13.715], [-0.268, 11.56, 13.892], [-6.354, 8.93, 13.968], [-1.155, 8.902, 14.428], [-2.206, 4.928, 14.88], [1.288, 13.922, 14.938], [-3.889, 7.921, 15.012], [-1.133, 2.13, 15.013], [4.172, 7.915, 15.15], [2.344, 11.217, 15.165], [0.427, 6.553, 15.148], [-2.548, 12.674, 15.217], [2.696, 3.37, 15.259], [0.308, 4.067, 16.66], [1.875, 8.713, 16.675], [-2.62, 10.142, 16.647], [-4.211, 5.62, 16.791], [6.602, 7.153, 16.667], [-6.43, 8.883, 16.763], [2.761, 5.866, 16.775], [-1.806, 7.31, 16.811], [4.424, 10.414, 16.824], [-0.188, 11.928, 16.708], [2.67, 3.29, 18.256], [4.208, 7.889, 18.296], [-0.396, 9.456, 18.294], [-1.915, 4.83, 18.378], [1.112, 14.077, 18.306], [-0.974, 1.97, 18.349], [0.518, 6.573, 18.327], [-4.111, 8.142, 18.299], [2.061, 11.194, 18.296], [-2.551, 12.735, 18.288], [-6.401, 8.899, 19.938], [2.83, 5.786, 19.92], [-1.801, 7.37, 19.883], [4.342, 10.418, 19.874], [-0.298, 11.972, 19.854], [0.46, 4.043, 19.964], [1.947, 8.631, 19.878], [-2.681, 10.217, 19.875], [-4.214, 5.611, 19.91], [6.529, 7.139, 19.919], [2.742, 3.274, 21.565], [4.204, 7.912, 21.504], [-0.38, 9.408, 21.441], [-1.917, 4.852, 21.485], [1.128, 14.026, 21.448], [-1.036, 1.976, 21.487], [0.533, 6.555, 21.521], [-4.032, 8.141, 21.507], [2.039, 11.172, 21.402], [-2.501, 12.713, 21.51], [0.428, 4.044, 23.114], [1.867, 8.724, 23.098], [-2.591, 10.193, 23.098], [-4.241, 5.629, 23.019], [6.525, 7.102, 23.052], [-6.46, 8.852, 22.996], [2.868, 5.825, 23.088], [-1.779, 7.392, 23.145], [4.216, 10.513, 23.035], [-0.212, 11.884, 23.105]]}}, {"contact_face": "(011)", "contact_strains_percent": [7.0, -3.4], "area_angstrom2": 118.4, "formula": "Ag54Si128Sn18", "electron_barrier_eV": 0.62, "hole_barrier_eV": 0.5, "interface_energy_J_per_m2": 0.98, "rough_electron_barriers_at_the_semiconductors_upper_and_lower_faces_from_the_field_in_its_middle_eV": [0.7, 0.55], "k_mesh": [4, 2, 1], "largest_force_eV_per_angstrom": 0.08, "relaxation_settled": true, "thickest_mixed_layer_angstrom": 0.0, "contact_atoms": 72, "contact_atoms_over_3.6_angstrom_from_the_semiconductors": 47, "structure_from_the_learned_potential": {"lattice_angstrom": [[7.693, 0.0, 0.0], [0.0, 15.386, 0.0], [2.701, 2.04, 34.197]], "species": ["Ag", "Ag", "Ag", "Ag", "Ag", "Ag", "Ag", "Ag", "Ag", "Ag", "Ag", "Ag", "Ag", "Ag", "Sn", "Sn", "Sn", "Sn", "Ag", "Sn", "Sn", "Ag", "Ag", "Ag", "Ag", "Si", "Si", "Si", "Si", "Si", "Si", "Si", "Si", "Si", "Si", "Si", "Si", "Si", "Si", "Si", "Si", "Si", "Si", "Si", "Si", "Si", "Si", "Si", "Si", "Si", "Si", "Si", "Si", "Si", "Si", "Si", "Si", "Si", "Si", "Si", "Si", "Si", "Si", "Si", "Si", "Si", "Si", "Si", "Si", "Si", "Si", "Si", "Si", "Si", "Si", "Si", "Si", "Si", "Si", "Si", "Si", "Si", "Si", "Si", "Si", "Si", "Si", "Si", "Si", "Si", "Si", "Si", "Si", "Si", "Si", "Si", "Si", "Si", "Si", "Si", "Si", "Si", "Si", "Si", "Si", "Si", "Si", "Si", "Si", "Si", "Si", "Si", "Si", "Si", "Si", "Si", "Si", "Si", "Si", "Si", "Si", "Si", "Si", "Si", "Si", "Si", "Si", "Si", "Si", "Si", "Si", "Si", "Si", "Si", "Si", "Si", "Si", "Si", "Si", "Si", "Si", "Si", "Si", "Si", "Si", "Si", "Si", "Si", "Si", "Si", "Si", "Si", "Si", "Ag", "Ag", "Ag", "Ag", "Ag", "Ag", "Ag", "Ag", "Ag", "Ag", "Ag", "Ag", "Ag", "Ag", "Sn", "Sn", "Sn", "Sn", "Sn", "Sn", "Ag", "Ag", "Ag", "Ag", "Ag", "Ag", "Ag", "Ag", "Ag", "Ag", "Ag", "Ag", "Ag", "Ag", "Ag", "Ag", "Ag", "Ag", "Sn", "Sn", "Sn", "Sn", "Sn", "Sn", "Ag", "Ag", "Ag"], "cartesian_positions_angstrom": [[0.618, 6.029, -15.281], [0.412, 0.749, -14.964], [0.434, 11.146, -15.079], [2.077, 8.7, -14.872], [2.041, 13.645, -14.727], [2.178, 3.478, -14.526], [5.432, 11.101, -14.13], [5.801, 5.766, -13.996], [5.394, 0.561, -13.912], [6.975, 3.078, -13.71], [6.884, 13.554, -13.926], [6.932, 8.497, -13.832], [2.562, 0.609, -13.117], [2.722, 11.194, -13.243], [4.094, 7.96, -12.954], [4.181, 13.504, -12.72], [0.766, 6.151, -12.531], [4.388, 2.638, -12.32], [3.553, 5.26, -12.304], [0.131, 11.479, -12.083], [0.029, 0.145, -12.003], [1.532, 8.974, -12.08], [1.477, 3.34, -11.85], [5.594, 9.882, -11.576], [6.466, 4.388, -11.264], [0.069, 13.471, -10.327], [7.594, 2.114, -10.266], [3.933, 14.224, -10.179], [3.856, 1.275, -10.094], [3.783, 6.404, -10.077], [3.783, 8.806, -10.097], [7.651, 8.902, -10.056], [7.652, 6.478, -9.992], [1.99, 13.542, -8.968], [5.838, 13.534, -8.939], [1.877, 1.898, -8.926], [5.693, 5.827, -8.826], [5.753, 1.883, -8.821], [1.904, 9.522, -8.84], [1.89, 5.875, -8.791], [5.713, 9.528, -8.83], [1.961, 11.566, -7.614], [5.756, 11.56, -7.595], [1.92, 3.846, -7.562], [5.727, 3.85, -7.518], [1.903, 15.392, -7.486], [5.847, 15.368, -7.441], [5.762, 7.68, -7.377], [1.922, 7.708, -7.352], [3.851, 11.538, -6.172], [3.861, -0.001, -6.14], [3.817, 3.854, -6.14], [3.848, 7.695, -6.052], [0.014, 11.542, -6.201], [0.035, -0.004, -6.079], [-0.008, 3.847, -6.165], [-0.007, 7.698, -6.056], [3.846, 13.462, -4.76], [3.846, 1.923, -4.76], [3.846, 5.77, -4.76], [3.846, 9.616, -4.76], [0.0, 13.462, -4.76], [0.0, 1.923, -4.76], [0.0, 5.77, -4.76], [0.0, 9.616, -4.76], [5.77, 9.616, -3.4], [5.77, 13.462, -3.4], [5.77, 1.923, -3.4], [5.77, 5.77, -3.4], [1.923, 9.616, -3.4], [1.923, 13.462, -3.4], [1.923, 1.923, -3.4], [1.923, 5.77, -3.4], [5.77, 11.539, -2.04], [5.77, 15.386, -2.04], [5.77, 3.846, -2.04], [5.77, 7.693, -2.04], [1.923, 11.539, -2.04], [1.923, 15.386, -2.04], [1.923, 3.846, -2.04], [1.923, 7.693, -2.04], [0.0, 7.693, -0.68], [0.0, 11.539, -0.68], [0.0, 0.0, -0.68], [0.0, 3.846, -0.68], [3.846, 7.693, -0.68], [3.846, 11.539, -0.68], [3.846, 0.0, -0.68], [3.846, 3.846, -0.68], [0.0, 9.616, 0.68], [0.0, 13.462, 0.68], [0.0, 1.923, 0.68], [0.0, 5.77, 0.68], [3.846, 9.616, 0.68], [3.846, 13.462, 0.68], [3.846, 1.923, 0.68], [3.846, 5.77, 0.68], [1.923, 5.77, 2.04], [1.923, 9.616, 2.04], [1.923, 13.462, 2.04], [1.923, 1.923, 2.04], [5.77, 5.77, 2.04], [5.77, 9.616, 2.04], [5.77, 13.462, 2.04], [5.77, 1.923, 2.04], [1.923, 7.693, 3.4], [1.923, 11.539, 3.4], [1.923, 15.386, 3.4], [1.923, 3.846, 3.4], [5.77, 7.693, 3.4], [5.77, 11.539, 3.4], [5.77, 15.386, 3.4], [5.77, 3.846, 3.4], [3.846, 3.846, 4.76], [3.846, 7.693, 4.76], [3.846, 11.539, 4.76], [3.846, 0.0, 4.76], [0.0, 3.846, 4.76], [0.0, 7.693, 4.76], [0.0, 11.539, 4.76], [0.0, 0.0, 4.76], [3.837, 5.768, 6.078], [3.848, 9.616, 6.199], [3.875, 13.462, 6.063], [3.85, 1.923, 6.201], [7.653, 5.769, 6.058], [7.689, 9.618, 6.191], [7.697, 13.462, 6.043], [-0.004, 1.92, 6.189], [1.883, 5.769, 7.355], [1.929, 13.457, 7.331], [5.805, 13.46, 7.388], [5.755, 5.765, 7.425], [1.915, 9.636, 7.605], [1.913, 1.898, 7.603], [5.78, 1.911, 7.631], [5.776, 9.623, 7.628], [1.848, 3.939, 8.817], [1.853, 7.595, 8.822], [1.943, 15.239, 8.838], [1.94, 11.678, 8.845], [5.772, 7.601, 8.906], [5.778, 3.931, 8.915], [5.825, 11.654, 8.885], [5.831, 15.264, 8.888], [3.796, 4.51, 10.026], [3.804, 7.016, 10.039], [3.881, 14.662, 10.066], [3.88, 12.249, 10.076], [-0.021, 7.004, 10.197], [-0.015, 4.553, 10.205], [0.05, 12.194, 10.16], [0.059, 14.715, 10.162], [2.034, 8.208, 11.534], [2.02, 3.35, 11.544], [3.538, 0.948, 11.843], [3.526, 10.634, 11.899], [3.603, 5.747, 12.194], [6.995, 8.261, 12.366], [6.962, 3.268, 12.37], [0.753, 0.664, 12.289], [0.739, 10.849, 12.294], [7.097, 13.46, 12.351], [0.765, 5.729, 12.745], [4.186, 13.477, 12.578], [4.32, 8.251, 13.318], [4.286, 3.203, 13.373], [5.84, 10.802, 13.498], [5.839, 0.578, 13.463], [5.821, 5.693, 13.89], [1.65, 13.157, 14.077], [1.533, 2.785, 14.325], [1.543, 8.1, 14.354], [3.109, 0.25, 14.553], [3.074, 10.641, 14.648], [3.01, 5.459, 14.888], [6.47, 2.966, 15.312], [6.503, 8.167, 15.372], [6.425, 13.244, 15.079], [0.309, 5.469, 15.74], [0.338, 10.709, 15.454], [0.353, 0.281, 15.411], [3.723, 2.894, 16.256], [3.788, 8.098, 16.166], [3.739, 13.192, 16.061], [5.306, 5.566, 16.735], [5.34, 10.688, 16.416], [5.343, 0.381, 16.379], [0.96, 2.9, 17.304], [1.01, 8.072, 17.261], [0.988, 13.244, 17.074], [2.566, 5.43, 17.732], [2.546, 10.693, 17.492], [2.586, 0.349, 17.439], [5.898, 2.94, 18.197], [6.081, 8.086, 18.34], [5.926, 13.262, 18.0], [7.51, 5.425, 18.625], [7.503, 10.747, 18.354], [7.467, 0.385, 18.312]]}, "structure_relaxed_in_r2scan": {"lattice_angstrom": [[7.693, 0.0, 0.0], [0.0, 15.386, 0.0], [2.757, 2.01, 34.223]], "species": ["Ag", "Ag", "Ag", "Ag", "Ag", "Ag", "Ag", "Ag", "Ag", "Ag", "Ag", "Ag", "Ag", "Ag", "Sn", "Sn", "Sn", "Sn", "Ag", "Sn", "Sn", "Ag", "Ag", "Ag", "Ag", "Si", "Si", "Si", "Si", "Si", "Si", "Si", "Si", "Si", "Si", "Si", "Si", "Si", "Si", "Si", "Si", "Si", "Si", "Si", "Si", "Si", "Si", "Si", "Si", "Si", "Si", "Si", "Si", "Si", "Si", "Si", "Si", "Si", "Si", "Si", "Si", "Si", "Si", "Si", "Si", "Si", "Si", "Si", "Si", "Si", "Si", "Si", "Si", "Si", "Si", "Si", "Si", "Si", "Si", "Si", "Si", "Si", "Si", "Si", "Si", "Si", "Si", "Si", "Si", "Si", "Si", "Si", "Si", "Si", "Si", "Si", "Si", "Si", "Si", "Si", "Si", "Si", "Si", "Si", "Si", "Si", "Si", "Si", "Si", "Si", "Si", "Si", "Si", "Si", "Si", "Si", "Si", "Si", "Si", "Si", "Si", "Si", "Si", "Si", "Si", "Si", "Si", "Si", "Si", "Si", "Si", "Si", "Si", "Si", "Si", "Si", "Si", "Si", "Si", "Si", "Si", "Si", "Si", "Si", "Si", "Si", "Si", "Si", "Si", "Si", "Si", "Si", "Si", "Ag", "Ag", "Ag", "Ag", "Ag", "Ag", "Ag", "Ag", "Ag", "Ag", "Ag", "Ag", "Ag", "Ag", "Sn", "Sn", "Sn", "Sn", "Sn", "Sn", "Ag", "Ag", "Ag", "Ag", "Ag", "Ag", "Ag", "Ag", "Ag", "Ag", "Ag", "Ag", "Ag", "Ag", "Ag", "Ag", "Ag", "Ag", "Sn", "Sn", "Sn", "Sn", "Sn", "Sn", "Ag", "Ag", "Ag"], "cartesian_positions_angstrom": [[0.59, 6.021, -15.281], [0.361, 0.751, -15.018], [0.398, 11.154, -15.074], [2.05, 8.725, -14.896], [1.998, 13.638, -14.777], [2.145, 3.492, -14.571], [5.429, 11.136, -14.084], [5.784, 5.764, -13.972], [5.357, 0.576, -13.901], [6.912, 3.072, -13.734], [6.856, 13.586, -13.94], [6.866, 8.468, -13.875], [2.513, 0.611, -13.176], [2.739, 11.16, -13.244], [4.054, 8.053, -12.946], [4.101, 13.53, -12.725], [0.693, 6.158, -12.54], [4.302, 2.642, -12.315], [3.523, 5.298, -12.324], [0.188, 11.566, -12.147], [-0.002, 0.17, -12.018], [1.386, 8.958, -12.134], [1.457, 3.343, -11.914], [5.713, 9.855, -11.579], [6.47, 4.35, -11.282], [0.063, 13.492, -10.324], [7.629, 2.127, -10.257], [3.929, 14.208, -10.172], [3.872, 1.273, -10.079], [3.809, 6.385, -10.077], [3.812, 8.789, -10.122], [7.666, 8.853, -10.012], [7.667, 6.434, -9.982], [1.987, 13.535, -8.952], [5.832, 13.525, -8.934], [1.892, 1.886, -8.9], [5.705, 5.808, -8.804], [5.774, 1.885, -8.818], [1.925, 9.526, -8.865], [1.913, 5.852, -8.786], [5.713, 9.516, -8.826], [1.963, 11.558, -7.612], [5.76, 11.554, -7.592], [1.931, 3.834, -7.548], [5.732, 3.838, -7.5], [1.905, 15.384, -7.476], [5.856, 15.365, -7.446], [5.774, 7.673, -7.374], [1.936, 7.707, -7.37], [3.854, 11.536, -6.17], [3.866, -0.004, -6.142], [3.823, 3.851, -6.128], [3.852, 7.696, -6.057], [0.015, 11.539, -6.203], [0.036, -0.006, -6.074], [-0.002, 3.847, -6.161], [0.007, 7.697, -6.06], [3.846, 13.462, -4.76], [3.846, 1.923, -4.76], [3.846, 5.77, -4.76], [3.846, 9.616, -4.76], [0.0, 13.462, -4.76], [0.0, 1.923, -4.76], [0.0, 5.77, -4.76], [0.0, 9.616, -4.76], [5.77, 9.616, -3.4], [5.77, 13.462, -3.4], [5.77, 1.923, -3.4], [5.77, 5.77, -3.4], [1.923, 9.616, -3.4], [1.923, 13.462, -3.4], [1.923, 1.923, -3.4], [1.923, 5.77, -3.4], [5.77, 11.539, -2.04], [5.77, 15.386, -2.04], [5.77, 3.846, -2.04], [5.77, 7.693, -2.04], [1.923, 11.539, -2.04], [1.923, 15.386, -2.04], [1.923, 3.846, -2.04], [1.923, 7.693, -2.04], [0.0, 7.693, -0.68], [0.0, 11.539, -0.68], [0.0, 0.0, -0.68], [0.0, 3.846, -0.68], [3.846, 7.693, -0.68], [3.846, 11.539, -0.68], [3.846, 0.0, -0.68], [3.846, 3.846, -0.68], [0.0, 9.616, 0.68], [0.0, 13.462, 0.68], [0.0, 1.923, 0.68], [0.0, 5.77, 0.68], [3.846, 9.616, 0.68], [3.846, 13.462, 0.68], [3.846, 1.923, 0.68], [3.846, 5.77, 0.68], [1.923, 5.77, 2.04], [1.923, 9.616, 2.04], [1.923, 13.462, 2.04], [1.923, 1.923, 2.04], [5.77, 5.77, 2.04], [5.77, 9.616, 2.04], [5.77, 13.462, 2.04], [5.77, 1.923, 2.04], [1.923, 7.693, 3.4], [1.923, 11.539, 3.4], [1.923, 15.386, 3.4], [1.923, 3.846, 3.4], [5.77, 7.693, 3.4], [5.77, 11.539, 3.4], [5.77, 15.386, 3.4], [5.77, 3.846, 3.4], [3.846, 3.846, 4.76], [3.846, 7.693, 4.76], [3.846, 11.539, 4.76], [3.846, 0.0, 4.76], [0.0, 3.846, 4.76], [0.0, 7.693, 4.76], [0.0, 11.539, 4.76], [0.0, 0.0, 4.76], [3.835, 5.769, 6.081], [3.851, 9.617, 6.196], [3.885, 13.462, 6.07], [3.855, 1.923, 6.194], [7.645, 5.77, 6.05], [7.687, 9.62, 6.187], [7.702, 13.462, 6.045], [-0.005, 1.916, 6.183], [1.869, 5.768, 7.343], [1.935, 13.458, 7.329], [5.818, 13.458, 7.401], [5.755, 5.764, 7.423], [1.915, 9.639, 7.598], [1.916, 1.895, 7.587], [5.782, 1.908, 7.623], [5.777, 9.63, 7.622], [1.832, 3.94, 8.798], [1.842, 7.59, 8.814], [1.953, 15.246, 8.832], [1.946, 11.677, 8.84], [5.775, 7.606, 8.892], [5.784, 3.928, 8.905], [5.831, 11.649, 8.896], [5.84, 15.27, 8.89], [3.785, 4.518, 9.988], [3.801, 7.001, 10.014], [3.889, 14.657, 10.058], [3.879, 12.243, 10.075], [-0.03, 6.996, 10.189], [-0.017, 4.551, 10.206], [0.065, 12.184, 10.17], [0.073, 14.731, 10.156], [2.043, 8.202, 11.537], [2.032, 3.322, 11.534], [3.507, 0.893, 11.868], [3.57, 10.616, 11.898], [3.645, 5.72, 12.185], [6.995, 8.215, 12.388], [6.966, 3.3, 12.397], [0.706, 0.692, 12.298], [0.733, 10.848, 12.323], [7.094, 13.474, 12.354], [0.792, 5.726, 12.762], [4.163, 13.436, 12.618], [4.285, 8.212, 13.325], [4.261, 3.176, 13.356], [5.863, 10.693, 13.541], [5.818, 0.595, 13.488], [5.841, 5.678, 13.914], [1.635, 13.183, 14.097], [1.519, 2.792, 14.33], [1.515, 8.139, 14.379], [3.1, 0.287, 14.582], [3.088, 10.649, 14.632], [3.032, 5.489, 14.866], [6.446, 2.965, 15.306], [6.491, 8.141, 15.402], [6.365, 13.228, 15.049], [0.325, 5.476, 15.748], [0.36, 10.762, 15.462], [0.331, 0.25, 15.397], [3.718, 2.916, 16.25], [3.784, 8.126, 16.184], [3.719, 13.201, 16.073], [5.326, 5.565, 16.743], [5.358, 10.697, 16.426], [5.338, 0.384, 16.424], [0.942, 2.917, 17.327], [1.025, 8.108, 17.302], [0.976, 13.269, 17.1], [2.572, 5.431, 17.711], [2.559, 10.719, 17.509], [2.554, 0.366, 17.445], [5.91, 2.943, 18.181], [6.108, 8.106, 18.335], [5.925, 13.277, 17.974], [7.537, 5.463, 18.613], [7.53, 10.821, 18.351], [7.489, 0.379, 18.317]]}}], "run_times": ["structure search with the learned potential PET-MAD, 5 runs (159 to 243 atoms): 664 to 1,193 s each on 16 vCPUs (AMD EPYC).", "r²SCAN relaxation in our DFT code, 2 runs (200 to 204 atoms): 222 to 254 s each on 16 vCPUs (AMD EPYC).", "r²SCAN single point in our DFT code (204 atoms): 797 s on 16 vCPUs (AMD EPYC).", "r²SCAN relaxation in our DFT code, 2 runs (239 to 243 atoms): 165 to 227 s each on 60 vCPUs (AMD EPYC).", "r²SCAN single point in our DFT code, 2 runs (239 to 243 atoms): 171 to 412 s each on 60 vCPUs (AMD EPYC).", "r²SCAN single point in our DFT code (200 atoms): 168 s on 16 vCPUs (AMD EPYC)."]}